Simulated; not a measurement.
{"formula": "KMnF3", "space_group": "I4/mcm", "property": "electric field gradients and quadrupole couplings", "method": {"name": "r²SCAN+U (U = 1.7 eV on Mn)", "program": "dft", "known_error": "In our tests on 74 crystals, none a known magnet or with a U, 83 quadrupole couplings lay typically 10% from the measured ones, but small ones can be far off, and in four salts with nearly degenerate d orbitals Fe's Mössbauer splittings were mostly 1.6 to 3 times too large."}, "notes": ["The gradients are for atoms at rest. Vzz is the tensor's principal value of largest size. A coupling is the size of eQVzz/h, for the isotope's tabulated quadrupole moment Q (Stone, IAEA, INDC(NDS)-0833, 2021). A site's number counts its element's sites in the structure's order.", "The gradients are those of the magnetic state, whose order, uneven filling of the orbitals or slight distortion can give a site a gradient or an asymmetry that the structure's symmetry forbids. Where it makes a site's atoms differ, the largest is given. An NQR line leaves out the hyperfine field of that order, which would split it.", "The remaining notes are on the crystal's structure and ground state.", "In our tests on five chlorides and bromides, the gap in r²SCAN with a U was up to 1.5 eV too narrow. We have tested no fluoride, whose gap may be several eV too narrow.", "r²SCAN+U can choose the wrong magnetic order, or give one to a crystal that really has none."], "values": {"sites": {"K": {"Vzz_1e21_V_per_m2": -0.89, "asymmetry": 0.0, "isotope": "39K", "quadrupole_coupling_size_MHz": 1.29, "highest_NQR_line_MHz": 0.646}, "Mn": {"Vzz_1e21_V_per_m2": 0.24, "asymmetry": 0.0, "Vzz_axis": "along c (towards a neighbouring F)", "isotope": "55Mn", "quadrupole_coupling_size_MHz": 1.88, "highest_NQR_line_MHz": 0.565}, "F1": {"Vzz_1e21_V_per_m2": 5.82, "asymmetry": 0.0}, "F2": {"Vzz_1e21_V_per_m2": 5.86, "asymmetry": 0.01}}}, "structure": {"cell": {"a": 5.89, "c": 8.446}, "sites": [["K", "4b", 0, 0.5, 0.25], ["Mn", "4c", 0, 0, 0], ["F", "4a", 0, 0, 0.25], ["F", "8h", 0.2126, 0.7126, 0]], "relaxed_in": "r²SCAN+U (U = 1.7 eV on Mn)", "starting_structure": "a calculated one from the Materials Project"}, "ground_state": {"method": "r²SCAN+U", "program": "dft", "energy_above_hull_meV_per_atom": 0, "magnetic_order": "antiferromagnetic"}, "notes_on_the_results": {"notes": ["By Löwdin's projections, Mn's d orbitals hold 5.21 electrons, and dxy + dx²−y² − (dxz + dyz)/2 − dz² is 0.00, with z along the axis of Vzz. These counts move charge from anions to cations, so they compare only between sites with like neighbours, and to about 0.03 electron. A positive imbalance makes Vzz more positive, but uneven p orbitals, which aren't counted, often outweigh it."]}, "run_times": {"this_property": ["r²SCAN+U single point with electric field gradients (10 atoms, 7×7×7 k-mesh, spin-polarised): 29 s on 4 vCPUs (AMD EPYC).", "r²SCAN+U single point (10 atoms, 7×7×7 k-mesh, spin-polarised): 39 s on 4 vCPUs (AMD EPYC).", "Together these used 4.5 vCPU-minutes."]}}